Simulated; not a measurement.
{"formula": "Co2TeO6", "space_group": "P4_2/mnm", "property": "spin–orbit splittings at the band edges", "method": {"name": "r²SCAN with spin–orbit coupling", "program": "dft", "known_error": "In our tests on 11 semiconductors with no atom heavier than tellurium, r²SCAN's split-off energies were typically 5% under the measured ones (in Carrier and Wei, arXiv:cond-mat/0403409), while its gaps are usually too narrow, and its spin splittings have had only one test against measurement (Sakano et al., arXiv:1205.3005)."}, "notes": ["The bands, and so the gap, were made self-consistent with spin–orbit coupling, with no atom moved.", "The crystal has an inversion, which with time reversal keeps every level twofold, so no band's spins are split.", "Coordinates of k are in the reciprocal axes of the conventional cell.", "The remaining notes are on the crystal's structure and ground state.", "In a compound of low-spin Fe, Co or Ni without moments, the gap in r²SCAN+U can be too wide as well as too narrow."], "structure": {"cell": {"a": 4.426, "c": 8.807}, "sites": [["Co", "4e", 0, 0, 0.3339], ["Te", "2a", 0, 0, 0], ["O", "4f", 0.3089, 0.3089, 0], ["O", "8j", 0.3042, 0.3042, 0.3318]], "relaxed_in": "r²SCAN+U (U = 2.3 eV on Co)", "starting_structure": "a guess, made by putting other elements into another crystal's structure, and relaxing or resizing it with learned potentials"}, "values": {"r²SCAN_gap_without_the_coupling_eV": 0.76, "r²SCAN_gap_with_the_coupling_eV": 0.76, "valence_top_at": "A", "conduction_bottom_at": "near k = (0.27, 0.27, 0)", "valence_spin_splitting_meV": 0, "valence_spin_splitting_coefficient_α_eV_Å": 0, "conduction_spin_splitting_meV": 0, "conduction_spin_splitting_coefficient_α_eV_Å": 0}, "ground_state": {"method": "r²SCAN+U", "program": "dft", "energy_above_hull_meV_per_atom": 1, "magnetic_order": "none"}, "notes_on_the_results": {"notes": ["Without the coupling, neither edge is a threefold level that lies clear of the other bands, so no split-off energy is given."]}, "run_times": {"this_property": ["r²SCAN single point, 2 runs (18 atoms): 8 s (75 k-points) and 16 s (216 k-points) on 4 vCPUs (AMD EPYC).", "r²SCAN single point with band energies (18 atoms, 128 k-points, bands at 93 k-points): 10 s on 16 vCPUs (AMD EPYC).", "r²SCAN single point with band energies, 2 runs (18 atoms, 128 k-points): 15 s (bands at 18 k-points) and 18 s (bands at 44 k-points) on 4 vCPUs (AMD EPYC).", "r²SCAN+SOC single point with band energies (18 atoms, 100 k-points, with a search for the band edges over many further k-points): 14 s on 16 vCPUs (AMD EPYC).", "Together these used 10 vCPU-minutes."]}}